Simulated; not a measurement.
{"formula": "RbPd2F5", "space_group": "Imma", "property": "Bader charges", "method": {"name": "r²SCAN, with Bader's analysis of the density", "program": "our DFT code", "known_error": "In our tests on over 100 crystals, our DFT code's and VASP's mean charges of an element differed by 0.01 e in the median, and by about 0.3 e at most, in perchlorates, where our DFT code's match a calculation with all the electrons."}, "notes": ["Sites are numbered by element in the order of the structure's list, and are given only where an element's atoms differ by 0.05 e or more.", "A Bader charge is not an oxidation state: in a salt it's usually smaller, and in an alloy it also counts how the atoms share the space.", "Our own script averages the atoms' charges, and gives any maximum of the density on a bond between two like atoms of a non-metal or metalloid to those atoms.", "The remaining notes are on the crystal's structure and ground state.", "r²SCAN can choose the wrong magnetic order, or give one to a crystal that really has none."], "caution": "The crystal's structure or ground state is in some doubt; see the notes after the results.", "structure": {"cell": {"a": 6.306, "b": 7.747, "c": 10.636}, "sites": [["Rb", "4e", 0, 0.25, 0.6007], ["Pd", "4a", 0, 0, 0], ["Pd", "4c", 0.25, 0.25, 0.25], ["F", "4e", 0, 0.25, 0.9098], ["F", "16j", 0.2341, 0.0705, 0.381]], "relaxed_in": "r²SCAN", "starting_structure": "a calculated one from the Materials Project"}, "values": {"mean_charges_e": {"Rb": 0.93, "Pd": 1.2, "F": -0.67}, "charges_of_unlike_sites_e": {"Pd1": 1.31, "Pd2": 1.1, "F1": -0.72, "F2": -0.65}, "mean_basin_volumes_Å3": {"Rb": 26.3, "Pd": 15.8, "F": 14.2}}, "ground_state": {"method": "r²SCAN", "program": "our DFT code", "energy_above_hull_meV_per_atom": 4, "magnetic_order": "antiferromagnetic"}, "notes_on_the_results": {"notes": ["The remaining notes are on the crystal's structure and ground state.", "Without a U, the gap in r²SCAN of a compound with moments on an open d shell can be several times too narrow."]}, "run_times": {"this_property": ["Our DFT code, r²SCAN single point with Bader charges (16 atoms, 144 k-points, spin-polarised): 25 s on 16 vCPUs (AMD EPYC)."]}}